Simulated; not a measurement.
{"title": "FNO breaking the Si–Si back bond of (*Si)₃SiF, on Si(111), with one F on each top Si atom", "sort": "cleavage of a back bond", "process": "chemical etching, by neutral molecules or atoms in a vacuum, with no ions, light or solvent", "equation": "(*Si)₃SiF + FNO(g) → (*Si)₂SiF₂ + *Si(NO)", "notation": "A star marks an atom that is bound to the rest of the solid, a dot a dangling bond, and (g) one molecule or atom in the gas.", "surface": "Si(111), with one F on each top Si atom.", "molecules": ["FNO, nitrosyl fluoride"], "series": [{"series": "A molecule breaks one of a surface atom's bonds (the proton's relay: none; the surface: Si(111), with one F on each top Si atom; the site: 1; the bond: to *Si (a back bond); the atom's end groups: F; the atom's bonds to the solid: 3)", "what_changes": "the etchant", "here": "FNO"}, {"series": "A molecule breaks one of a surface atom's bonds (the etchant: FNO; the proton's relay: none; the atom's end groups: F; the atom's bonds to the solid: 3; the kind of bond: one to the solid)", "what_changes": "the surface and its site, and where an atom has unlike bonds the one that breaks", "here": "Si(111), with one F on each top Si atom; site 1; (*Si)₃SiF; bond to *Si (a back bond)"}], "method": {"slab": "The slab was cut from the bulk crystal, with 3 bilayers and an H-capped back. The lowest bilayer and its H are held. For this record DFT relaxed all but the 27 held atoms of the slab's 72 (Si₅₄H₉F₉), in a periodic cell of 11.53 by 11.53 Å at 120° (1.15 nm²) that is 25 Å high.", "dft": "Plane-wave PAW DFT, with a cutoff of 570 eV (around which the plane waves fade out), a 2×2 mesh of k-points shifted from Γ by 0.5 and 0.5 of a step, Gaussian smearing of 0.01 eV and a dipole correction. Each gas is one molecule in a box, at the same cutoff. Structures were converged on r²SCAN+rVV10's own forces, to 0.03 eV/Å unless a doubt says otherwise, by our optimiser, in which a learned potential only chooses the next point. Each energy is then a single point with a search for lower electronic states, magnetic ones included. The values in HSE06-D3(BJ), rev-vdW-DF2 and RPBE are such single points on r²SCAN+rVV10's structures, and not those methods' own minima or saddles. RPBE has no dispersion term, so can put a state that dispersion binds, as it does a large adsorbed molecule, far too high. The values on a finer k-mesh are single points on the same structures.", "search": "Paths were searched with the potential PET-MAD (PET-MAD-S 1.6, learned from r²SCAN without spin), with D3(BJ) added. From 3 choices of reacting atoms it relaxed 104 poses with the bonds half made, tried to climb from 11 of them to saddles, and drove the bonds from 10 other starts, and found 6 paths, repeats included. 3 of the lowest paths were then tried in DFT. The record gives one that runs downhill from the gas if there is one, and otherwise the lowest, preferring those without side reactions. Each saddle has a negative curvature in DFT, and was followed down on both sides. A lower path, or another reaction altogether, may exist. Any barrier between the gas and the path's start wasn't searched for in DFT. Beside those counts, a second search from 30 new starts, with another learned potential, offered DFT no further path. Paths that begin after some other reaction were refused. That was so for 3 of the first search's tries, so another reaction may come first. The lowest product was also sought by a second search, from new starts.", "zero_point_terms": "They are harmonic, from the vibrations of 12 atoms at and around the reacting bonds, with all the others held.", "warnings": "The optimiser's points go through the program's interface for dynamics, which can warn of a trajectory's energy whenever the search jumps to an unrelated structure. A real change of electronic state at a given structure shows against its single point, and is then listed as a doubt."}, "known_errors": ["Where 17 saddles from the same search were set against experiments, mostly for small molecules on silicon and metals, r²SCAN+rVV10's energy from the gas was off by 0.38 eV on average (70% of their mean size), and too low in 16. Against seven measured activation energies of eliminations from silanes, halodisilanes and germanes in the gas, r²SCAN+rVV10 with zero-point terms was off by 0.18 eV on average (8%), and missed our mark on the changes between like reactions (0.28 eV off, or about 100% of their mean size). On those molecules ωB97M-V (7%) and CCSD(T) (5%) met our marks. The highest step of one atom's removal didn't predict the measured activation energies of eight whole etches of Si and SiO₂, and missed our mark. Three of those, all by halogens or their atoms, had a stage for which no path to a stable product was found, and the other five were off by 0.8 eV on average (about 80%).", "In a random 44 steps with a whole barrier, a harder search from another seed moved that by a mean 0.04 eV (3%), and lowered no highest saddle by over 0.05 eV, but in two it found only a barrier 0.3 or 0.5 eV (5 or 48%) higher. Of eight with a partial or stray path, it lowered one by 1.05 eV (75% of those barriers' mean). Of 11 with no barrier, it gave a saddle in one. ", "Energies are electronic ones, extrapolated to no smearing, with no zero-point, thermal or entropy terms and no spin–orbit coupling. They hold for this slab and coverage, and the slab's size wasn't varied for this case."], "doubts": ["In this step both of the molecule's halves form new bonds. A step in which one atom is taken and the rest escapes as a radical wasn't searched, and may be easier.", "The full, ordered layer is an idealised ending.", "Some of these results are doubtful; see the notes after them."], "reacting_bonds": {"mechanism_searched": "The reacting Si atom gains F, and the Si atom from which it parts gains NO.", "site_and_mechanism": "directly", "bonds_to_form": ["Si46–F73", "Si45–N74"], "bonds_to_break": ["F73–N74", "Si46–Si45"]}, "outcome": "Two saddles were found on the path.", "values": [{"quantity": "barrier, with further reactions", "definition": "The energy of saddle 2 less that of intermediate 1. It's the path's largest rise from a minimum to a later saddle. It isn't that of the equation as written, since other bonds have changed too (in saddle 2, Si46–N74 formed).", "eV": {"r²SCAN+rVV10": 0.54, "HSE06-D3(BJ)": 0.82, "rev-vdW-DF2": 0.52, "RPBE": 1.11, "r²SCAN+rVV10 on a finer k-mesh": 0.49}, "agreement": "The slab's 3 methods with dispersion span 0.30 eV, or 56% of r²SCAN+rVV10's value.", "zero_point_term_to_add_eV": {"r²SCAN+rVV10": 0.03}}, {"quantity": "saddle's energy from the gas", "definition": "The energy of saddle 1 less that of the reactants apart. It's negative where the saddle lies below the gas's level. Another of the path's saddles or minima, which is less sure or has reacted further, would give 0.29 eV in HSE06-D3(BJ), -0.19 eV in rev-vdW-DF2 and 0.83 eV in RPBE.", "eV": {"r²SCAN+rVV10": -0.34, "HSE06-D3(BJ)": -0.05, "rev-vdW-DF2": -0.27, "RPBE": 0.32, "r²SCAN+rVV10 on a finer k-mesh": -0.34}, "agreement": "The slab's 3 methods with dispersion agree on the sign, and span 0.29 eV, or 85% of r²SCAN+rVV10's value. RPBE, without dispersion, has the opposite sign to r²SCAN+rVV10.", "zero_point_term_to_add_eV": {"r²SCAN+rVV10": 0.0}}, {"quantity": "reverse barrier, with further reactions", "definition": "The energy of saddle 1 less that of the path's end. It's the largest such rise on the way back from the path's end. Another of the path's saddles or minima, which is less sure or has reacted further, would give 2.90 eV in HSE06-D3(BJ), 2.40 eV in rev-vdW-DF2 and 2.23 eV in RPBE. It isn't that of the equation as written, since other bonds have changed too (in the path's end, Si37–N74 and Si46–N74 formed, and Si37–Si46 parted).", "eV": {"r²SCAN+rVV10": 2.6, "HSE06-D3(BJ)": 2.55, "rev-vdW-DF2": 2.32, "RPBE": 1.73, "r²SCAN+rVV10 on a finer k-mesh": 2.62}, "agreement": "The slab's 3 methods with dispersion span 0.28 eV, or 11% of r²SCAN+rVV10's value.", "zero_point_term_to_add_eV": {"r²SCAN+rVV10": -0.06}}, {"quantity": "adsorption energy", "definition": "The energy of the path's start less that of the reactants apart. It's negative where the gas binds, before it reacts. Only places near the reacting sites were searched.", "eV": {"r²SCAN+rVV10": -0.37, "HSE06-D3(BJ)": -0.14, "rev-vdW-DF2": -0.25, "RPBE": 0.32, "r²SCAN+rVV10 on a finer k-mesh": -0.37}, "agreement": "The slab's 3 methods with dispersion agree on the sign, and span 0.23 eV, or 62% of r²SCAN+rVV10's value. RPBE, without dispersion, has the opposite sign to r²SCAN+rVV10.", "zero_point_term_to_add_eV": {"r²SCAN+rVV10": 0.02}}, {"quantity": "reaction energy, with further reactions", "definition": "The energy of the path's end less that of the reactants apart. It's negative where the step releases energy. The product is the minimum in which this path ends, and may not be the lowest. It isn't that of the equation as written, since other bonds have changed too (in the path's end, Si37–N74 and Si46–N74 formed, and Si37–Si46 parted).", "eV": {"r²SCAN+rVV10": -2.94, "HSE06-D3(BJ)": -2.6, "rev-vdW-DF2": -2.59, "RPBE": -1.41, "r²SCAN+rVV10 on a finer k-mesh": -2.96}, "agreement": "The slab's 3 methods with dispersion agree on the sign, and span 0.35 eV, or 12% of r²SCAN+rVV10's value. RPBE, without dispersion, has the same sign as r²SCAN+rVV10.", "zero_point_term_to_add_eV": {"r²SCAN+rVV10": 0.06}}], "notes": ["Where two minima follow each other on the path, the saddle between them wasn't located. They can differ in conformation or in bonding.", "HSE06-D3(BJ)'s values are less sure, since the program warned of intermediate 1 (excitonic instability, uneven filling)."], "states": {"about": "All of these are r²SCAN+rVV10's, unless a key names another method. An atom's number is its place in the cell, and a bonded neighbour is any atom within about 1.3 times the sum of the covalent radii, which at a saddle can be a mere contact. Energies count from the surface before the step, with any arriving gas far away. An imaginary wavenumber is from DFT's curvature along a direction that the optimiser's model gave, so its size is a lower limit. Stiff vibrations are the harmonic ones above 1300 cm⁻¹, of the atoms around the reacting bonds alone. Bader's charges are left out where their basins were doubtful, and on a slab with covalent bonds between like atoms, where their signs can mislead. Löwdin's are on another scale, and are too positive by the electrons that their orbitals miss, as their mean shows. Atoms' moments are Hirshfeld's. A slab's gap and edges are those of the whole thin slab at its k-points, surface states and underside included, so they aren't the material's own. Those points omit Γ, so they can overstate even the slab's gap, and serve only to compare states. Where a molecule has no bound empty level, its LUMO is a state of its box. The dipole is the whole cell's, and is positive where its positive end is on top.", "in_order": [{"state": "the surface before the step", "is": "a minimum", "lengths_Å": {"Si46–Si45": 2.34}, "bonded_neighbours_Å": {"Si45": "Si54 2.34, Si46 2.34, Si48 2.35, Si30 2.36", "Si46": "F64 1.60, Si37 2.34, Si45 2.34, Si43 2.35"}, "loewdin_charges_e": {"Si45": -0.1, "Si46": 0.73, "mean of all atoms": 0.05}, "gap_eV": {"r²SCAN+rVV10": 1.29, "HSE06-D3(BJ)": 1.73}, "band_edges_from_the_vacuum_eV": {"r²SCAN+rVV10": {"highest_filled": -6.8, "lowest_empty": -5.51}, "HSE06-D3(BJ)": {"highest_filled": -7.18, "lowest_empty": -5.45}}, "dipole_e_Å": -1.21}, {"state": "the arriving gas", "is": "a molecule of NOF", "lengths_Å": {"F73–N74": 1.54}, "stiff_vibrations_per_cm": [1940], "bonded_neighbours_Å": {"F73": "N74 1.54", "N74": "O75 1.13, F73 1.54"}, "loewdin_charges_e": {"F73": -0.3, "N74": 0.47, "mean of all atoms": 0.07}, "homo_lumo_gap_eV": {"r²SCAN+rVV10": 4.05, "HSE06-D3(BJ)": 5.61}}, {"state": "the path's start", "is": "a minimum", "energy_eV": -0.37, "lengths_Å": {"Si46–F73": 2.66, "Si45–N74": 4.36, "F73–N74": 1.71, "Si46–Si45": 2.35}, "stiff_vibrations_per_cm": [2064], "bonded_neighbours_Å": {"Si45": "Si48 2.34, Si46 2.35, Si54 2.35, Si30 2.37", "Si46": "F64 1.61, Si37 2.34, Si45 2.35, Si43 2.36", "F73": "N74 1.71", "N74": "O75 1.10, F73 1.71"}, "loewdin_charges_e": {"Si45": -0.08, "Si46": 0.75, "F73": -0.39, "N74": 0.52, "mean of all atoms": 0.05}, "gap_eV": {"r²SCAN+rVV10": 0.24, "HSE06-D3(BJ)": 1.14}, "dipole_e_Å": -0.53}, {"state": "saddle 1", "is": "a saddle", "energy_eV": -0.34, "lengths_Å": {"Si46–F73": 2.27, "Si45–N74": 4.13, "F73–N74": 1.82, "Si46–Si45": 2.35}, "angles_deg": {"N74–F73–Si46": 120, "Si45–Si46–F73": 80, "F73–N74–Si45": 39, "Si46–Si45–N74": 59}, "imaginary_wavenumber_per_cm": 136, "stiff_vibrations_per_cm": [2055], "bonded_neighbours_Å": {"Si45": "Si48 2.34, Si46 2.35, Si54 2.35, Si30 2.36", "Si46": "F64 1.62, F73 2.27, Si45 2.35, Si43 2.36, Si37 2.37", "F73": "Si46 2.27", "N74": "O75 1.10"}, "loewdin_charges_e": {"Si45": -0.08, "Si46": 0.79, "F73": -0.44, "N74": 0.49, "mean of all atoms": 0.05}, "gap_eV": {"r²SCAN+rVV10": 0.07, "HSE06-D3(BJ)": 0.51}, "dipole_e_Å": -0.53}, {"state": "intermediate 1", "is": "a minimum", "energy_eV": -0.9, "lengths_Å": {"Si46–F73": 1.65, "Si45–N74": 5.34, "F73–N74": 2.66, "Si46–Si45": 2.39}, "stiff_vibrations_per_cm": [1955], "bonded_neighbours_Å": {"Si45": "Si48 2.33, Si30 2.36, Si54 2.38, Si46 2.39", "Si46": "F64 1.62, F73 1.65, Si43 2.36, Si45 2.39, Si37 2.68", "F73": "Si46 1.65", "N74": "O75 1.12"}, "loewdin_charges_e": {"Si45": -0.11, "Si46": 1.08, "F73": -0.5, "N74": 0.31, "mean of all atoms": 0.05}, "moments_muB": {"cell": -1.0, "N74": -0.46, "O75": -0.26}, "gap_eV": {"r²SCAN+rVV10": 0.0, "HSE06-D3(BJ)": 0.0}, "dipole_e_Å": -0.73}, {"state": "intermediate 2", "is": "a minimum", "energy_eV": -0.55, "lengths_Å": {"Si46–F73": 1.63, "Si45–N74": 2.72, "F73–N74": 2.76, "Si46–Si45": 2.61}, "other_bonds_since_the_reactants": "Si46–N74 formed"}, {"state": "saddle 2", "is": "a saddle", "energy_eV": -0.36, "lengths_Å": {"Si46–F73": 1.61, "Si45–N74": 2.31, "F73–N74": 2.77, "Si46–Si45": 2.75}, "angles_deg": {"N74–F73–Si46": 46, "Si45–Si46–F73": 81, "F73–N74–Si45": 71, "Si46–Si45–N74": 46}, "imaginary_wavenumber_per_cm": 231, "stiff_vibrations_per_cm": [1361], "bonded_neighbours_Å": {"Si45": "N74 2.31, Si48 2.34, Si54 2.36, Si30 2.39", "Si46": "F64 1.61, F73 1.61, N74 2.01, Si43 2.32", "F73": "Si46 1.61", "N74": "O75 1.22, Si46 2.01, Si45 2.31, Si37 2.31"}, "loewdin_charges_e": {"Si45": 0.09, "Si46": 1.25, "F73": -0.46, "N74": -0.15, "mean of all atoms": 0.05}, "gap_eV": {"r²SCAN+rVV10": 0.8, "HSE06-D3(BJ)": 1.19}, "dipole_e_Å": -1.36, "other_bonds_since_the_reactants": "Si37–N74 formed"}, {"state": "the path's end", "is": "a minimum", "energy_eV": -2.94, "lengths_Å": {"Si46–F73": 1.57, "Si45–N74": 1.97, "F73–N74": 2.71, "Si46–Si45": 3.03}, "bonded_neighbours_Å": {"Si45": "N74 1.97, Si48 2.33, Si30 2.36, Si54 2.44", "Si46": "F73 1.57, F64 1.57, N74 1.78, Si43 2.32", "F73": "Si46 1.57", "N74": "O75 1.47, Si46 1.78, Si45 1.97, Si37 1.99"}, "loewdin_charges_e": {"Si45": 0.28, "Si46": 1.54, "F73": -0.44, "N74": -0.45, "mean of all atoms": 0.05}, "gap_eV": {"r²SCAN+rVV10": 1.05, "HSE06-D3(BJ)": 1.5}, "dipole_e_Å": -1.26, "other_bonds_since_the_reactants": "Si37–N74, Si46–N74 and Si49–O75 formed, and Si37–Si46 parted"}]}, "structures": {"about": "Positions in Å of the reacting groups and the atoms that hold them, with the vacuum along +z. The minima and saddles are r²SCAN+rVV10's. The slab is periodic in its plane, so two bonded atoms may be printed a cell apart.", "the path's start": "Si30 3.84 2.22 11.45; Si37 5.77 5.55 13.72; Si43 1.92 5.53 13.83; Si45 3.84 2.23 13.82; Si46 3.88 4.46 14.57; Si48 5.77 1.10 14.53; Si49 7.68 4.45 14.50; Si54 1.92 1.07 14.55; F64 4.17 4.61 16.15; F73 1.95 3.35 16.03; N74 2.01 3.01 17.70; O75 0.99 2.87 18.08", "saddle 1": "Si30 3.85 2.22 11.43; Si37 5.72 5.52 13.73; Si43 1.92 5.54 13.82; Si45 3.85 2.22 13.80; Si46 3.82 4.42 14.64; Si48 5.77 1.10 14.53; Si49 7.66 4.45 14.50; Si54 1.92 1.08 14.53; F64 4.28 4.64 16.17; F73 2.15 3.49 15.87; N74 2.44 3.02 17.60; O75 1.55 3.29 18.18", "saddle 2": "Si30 3.86 2.25 11.48; Si37 5.80 5.50 13.87; Si43 1.84 5.60 13.68; Si45 3.90 2.21 13.87; Si46 3.46 4.66 15.05; Si48 5.82 1.04 14.49; Si49 7.77 4.42 14.49; Si54 1.93 1.11 14.57; F64 3.82 5.87 16.04; F73 2.59 3.75 16.04; N74 5.20 3.65 15.12; O75 5.22 3.64 16.34", "the path's end": "Si30 3.88 2.25 11.41; Si37 5.80 5.46 13.64; Si43 1.75 5.60 13.81; Si45 4.07 2.31 13.77; Si46 3.30 4.78 15.33; Si48 5.85 1.02 14.54; Si49 7.36 4.22 14.78; Si54 2.02 1.22 14.53; F64 3.89 5.93 16.23; F73 2.72 3.69 16.31; N74 4.67 4.04 14.46; O75 5.67 3.72 15.48"}, "notes_on_the_results": {"doubts": ["By the path's end, Si37–N74 and Si46–N74 formed, and Si37–Si46 parted too. The equation doesn't show that, and the energies include it.", "A lower electronic state turned up at intermediate 1, and was relaxed there. The path itself was followed in a higher one.", "In intermediate 1 the total moment doesn't fit the number of electrons, since levels are partly filled over the k-points. That is no true spin state of one reacting site.", "The single point of saddle 1 has a force of 0.19 eV/Å, where the run that made its structure had 0.01."]}, "run_times": ["search for the step's paths with the learned potential PET-MAD and D3(BJ) (75 atoms): 2,233 s on 16 vCPUs (Intel Xeon).", "starts for a second search with the learned potential PET-MAD and D3(BJ) (75 atoms): 139 s on 8 vCPUs (Intel Xeon).", "searches for saddles and their ends with a learned potential, and not DFT (75 atoms): 32 s on one shared H100.", "r²SCAN+rVV10 relaxation, with the learned potential PET-MAD choosing the steps, 5 runs (72 to 75 atoms): 37 to 391 s each on 16 vCPUs (AMD EPYC, Intel Xeon, Intel Xeon 6975P-C, Intel Xeon Platinum 8488C).", "r²SCAN+rVV10 single point, with a search for lower electronic states, 12 runs (72 to 75 atoms): 44 to 893 s each on 16 vCPUs (AMD EPYC, AMD EPYC 9R45, Intel Xeon).", "r²SCAN+rVV10 relaxation of a molecule in the DFT code, with the learned potential PET-MAD choosing the steps (3 atoms): 26 s on 8 vCPUs (AMD EPYC).", "r²SCAN+rVV10 single point of a molecule in the DFT code, with a search for lower electronic states, 2 runs (3 atoms): 22 s each on 8 vCPUs (AMD EPYC).", "r²SCAN+rVV10 search for saddles and their ends in the DFT code, with the learned potential PET-MAD choosing the steps (75 atoms): 5,572 s on 16 vCPUs (Intel Xeon).", "search for the lowest product with the learned potential PET-MAD and D3(BJ) (75 atoms): 157 s on 16 vCPUs (AMD EPYC).", "first guesses at the step's saddles with the learned potential PET-MAD and D3(BJ) (75 atoms): 247 s on 16 vCPUs (AMD EPYC).", "relaxations with a learned potential, and not DFT (75 atoms): 53 s on one shared H100.", "checks of the proposed structures with the learned potential PET-MAD and D3(BJ) (75 atoms): 18 s on 8 vCPUs (AMD EPYC).", "rev-vdW-DF2 single point of a molecule in the DFT code, with a search for lower electronic states (3 atoms): 15 s on 8 vCPUs (AMD EPYC).", "RPBE single point of a molecule in the DFT code, with a search for lower electronic states (3 atoms): 7 s on 8 vCPUs (AMD EPYC).", "HSE06-D3(BJ) single point of a molecule in the DFT code, with a search for lower electronic states (3 atoms): 19 s on 8 vCPUs (AMD EPYC).", "rev-vdW-DF2 single point, with a search for lower electronic states (72 atoms): 35 s on 16 vCPUs (AMD EPYC).", "RPBE single point, with a search for lower electronic states (72 atoms): 26 s on 16 vCPUs (AMD EPYC).", "HSE06-D3(BJ) single point, with a search for lower electronic states (72 atoms): 16 s on one H200.", "rev-vdW-DF2 single points on 5 structures in the DFT code, with a search for lower electronic states (75 atoms): 456 s on 16 vCPUs (AMD EPYC).", "RPBE single points on 5 structures in the DFT code, with a search for lower electronic states (75 atoms): 893 s on 16 vCPUs (Intel Xeon).", "HSE06-D3(BJ) single points on 5 structures in the DFT code, with a search for lower electronic states (75 atoms): 106 s on one H100.", "r²SCAN+rVV10 single points on 5 structures in the DFT code, with a search for lower electronic states (75 atoms): 3,077 s on 16 vCPUs (Intel Xeon).", "r²SCAN+rVV10 force constants by finite differences in the DFT code, 6 runs (72 to 75 atoms): 735 to 3,233 s each on 16 vCPUs (AMD EPYC 9755, Intel Xeon Platinum 8488C).", "r²SCAN+rVV10 force constants by finite differences in the DFT code (3 atoms): 52 s on 8 vCPUs (AMD EPYC)."]}